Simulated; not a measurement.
{"formula": "C6H8BrN", "space_group": "Pnma", "property": "spin–orbit splittings at the band edges", "method": {"name": "r²SCAN with spin–orbit coupling", "program": "dft", "known_error": "In our tests on 11 semiconductors with no atom heavier than tellurium, r²SCAN's split-off energies were typically 5% under the measured ones (in Carrier and Wei, arXiv:cond-mat/0403409), while its gaps are usually too narrow, and its spin splittings have had only one test against measurement (Sakano et al., arXiv:1205.3005)."}, "notes": ["The bands, and so the gap, were made self-consistent with spin–orbit coupling, with no atom moved.", "The crystal has an inversion, which with time reversal keeps every level twofold, so no band's spins are split.", "Coordinates of k are in the reciprocal axes of the conventional cell.", "The remaining notes are on the crystal's structure and ground state.", "In a crystal of molecules, the gap in r²SCAN+rVV10 was typically 35 to 45% narrower than by G₀W₀ in our tests."], "values": {"r²SCAN_gap_without_the_coupling_eV": 3.02, "r²SCAN_gap_with_the_coupling_eV": 2.91, "valence_top_at": "Γ", "conduction_bottom_at": "near k = (0, 0, 0.42)", "valence_spin_splitting_meV": 0, "valence_spin_splitting_coefficient_α_eV_Å": 0, "conduction_spin_splitting_meV": 0, "conduction_spin_splitting_coefficient_α_eV_Å": 0}, "structure": {"cell": {"a": 12.748, "b": 6.211, "c": 8.278}, "sites": [["C", "4c", 0.0213, 0.25, 0.0124], ["C", "4c", 0.0737, 0.25, 0.7356], ["C", "4c", 0.1002, 0.25, 0.8989], ["C", "4c", 0.3933, 0.25, 0.6925], ["C", "4c", 0.4358, 0.25, 0.986], ["C", "4c", 0.469, 0.25, 0.8133], ["H", "4c", 0.0358, 0.25, 0.1414], ["H", "4c", 0.1344, 0.25, 0.6434], ["H", "4c", 0.1808, 0.25, 0.94], ["H", "4c", 0.3101, 0.25, 0.7168], ["H", "4c", 0.3599, 0.25, 0.4514], ["H", "4c", 0.5038, 0.25, 0.066], ["H", "8d", 0.1129, 0.6091, 0.5113], ["N", "4c", 0.4211, 0.25, 0.537], ["Br", "4c", 0.222, 0.25, 0.3115]], "relaxed_in": "r²SCAN+rVV10", "starting_structure": "a measured one from the Crystallography Open Database"}, "ground_state": {"method": "r²SCAN+rVV10", "program": "dft", "energy_above_hull_meV_per_atom": 161, "magnetic_order": "none"}, "notes_on_the_results": {"notes": ["Without the coupling, neither edge is a threefold level that lies clear of the other bands, so no split-off energy is given.", "The remaining notes are on the crystal's structure and ground state.", "Its volume ends 7% smaller than in the measured structure from which it began. The calculation leaves out thermal and zero-point expansion."]}, "run_times": {"this_property": ["r²SCAN single point, 2 runs (64 atoms): 9 s (18 k-points) and 16 s (72 k-points) on 16 vCPUs (Intel Xeon).", "r²SCAN single point with band energies, 3 runs (64 atoms, 18 k-points): from 10 s (bands at 7 k-points) to 25 s (bands at 36 k-points) on 16 vCPUs (Intel Xeon), summing to 53 s.", "r²SCAN+SOC single point with band energies (64 atoms, 18 k-points, with a search for the band edges over many further k-points): 30 s on 16 vCPUs (Intel Xeon).", "Together these used 29 vCPU-minutes."]}}